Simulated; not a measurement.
{"formula": "Fe3Sn2", "space_group": "R-3m", "property": "sound speeds, the Debye temperature, and rough estimates of the thermal conductivity", "method": {"name": "Christoffel's equation for sound, starting from the crystal as relaxed in vdW-DF-cx", "program": "VASP 6.6.1", "run_in": "vdW-DF-cx", "by_quantity": ["Debye temperature, longitudinal speed of sound, transverse speed of sound: vdW-DF-cx, from the elastic constants"], "in_general": "The elastic constants, from strained cells in the ground state's own method, give the speeds and the Debye temperature. Cahill's model gives the conductivity of a glass, and Slack's formula a rough one for the crystal, with no scattering calculated and the anharmonicity guessed from Poisson's ratio. In our test on 51 measured crystals, with r²SCAN's elastic constants, Slack's was typically off by a factor of 2.6, either way. The ground state's own program gives the stresses. Our own scripts fit the elastic constants to them, and apply the published formulas."}, "caution": "Some of these results are doubtful; see the notes after them.", "values": {"longitudinal_sound_speed_of_a_polycrystal_in_km/s": 4.84, "shear_sound_speed_of_a_polycrystal_in_km/s": 2.72, "Debye_mean_of_the_sound_speeds_in_km/s": 3.02, "highest_sound_speed_in_any_direction_in_km/s": 5.14, "lowest_sound_speed_in_any_direction_in_km/s": 2.44, "acoustic_impedance_of_a_polycrystal_in_MRayl": 41.8, "Debye_temperature_from_the_elastic_constants_in_K": 360, "least_lattice_thermal_conductivity_at_300_K_by_Cahill's_model_in_W/(m_K)": 0.84, "lattice_thermal_conductivity_at_300_K_by_Slack's_formula_in_W/(m_K)": null}, "structure": {"cell": {"a": 5.261, "c": 19.47}, "sites": [["Fe", "18h", 0.1601, 0.8399, 0.4473], ["Sn", "6c", 0, 0, 0.1039], ["Sn", "6c", 0, 0, 0.3309]], "relaxed_in": "vdW-DF-cx", "starting_structure": "a calculated one from the Materials Project"}, "notes_on_the_results": {"notes": ["Sound, from the elastic constants by VASP's vdW-DF-cx: in a polycrystal 4.84 km/s lengthwise and 2.72 in shear, from a bulk modulus of 117 GPa, a shear modulus of 63.8 GPa and a density of 8.65 g/cm³. Its acoustic impedance is 41.8 MRayl.", "The three waves' speeds in km/s are 5.10, 2.87 and 2.44 along a; 4.68, 2.66 and 2.66 along c. Over all directions they range from 2.44 to 5.14.", "Debye temperature: 360 K, from a mean speed of 3.02 km/s, which is over the single crystal's directions and weights the slowest waves most.", "Cahill's model gives 0.84 W/(m K) at 300 K for the conductivity that its lattice would have as a glass, which is roughly the least that it could have.", "In vdW-DF-cx it is a metal, whose electrons carry and scatter heat, so Slack's estimate is left out.", "A strain moves atoms by up to 0.06 Å, so a constant may depend on the strain's size."]}, "run_times": {"this_calculation": ["The learned potential PET-OMat, finite-difference Hessian to precondition DFT's relaxation, 5 runs (10 atoms): 9 to 11 s each on 4 vCPUs (AMD EPYC), summing to 52 s.", "VASP, vdW-DF-cx relaxation in a fixed cell for the elastic constants, 5 runs (10 atoms, 11×11×11 k-mesh, spin-polarised): from 56 min (6 steps) to 3.7 h (5 steps) on 16 vCPUs, summing to 14 h.", "VASP, vdW-DF-cx single point for the elastic constants (10 atoms, 11×11×11 k-mesh, spin-polarised): 11 min on 16 vCPUs (Intel Xeon).", "Together these used 232 vCPU-hours."]}}